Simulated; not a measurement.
{"formula": "BaFeRuO6", "space_group": "P312", "property": "electric field gradients and quadrupole couplings", "method": {"name": "r²SCAN+U (U = 2.5 eV on Fe)", "program": "dft", "known_error": "In our tests on 74 crystals, none a known magnet or with a U, 83 quadrupole couplings lay typically 10% from the measured ones, but small ones can be far off, and in four salts with nearly degenerate d orbitals Fe's Mössbauer splittings were mostly 1.6 to 3 times too large."}, "notes": ["The gradients are for atoms at rest. Vzz is the tensor's principal value of largest size. A coupling is the size of eQVzz/h, for the isotope's tabulated quadrupole moment Q (Stone, IAEA, INDC(NDS)-0833, 2021).", "The gradients are those of the magnetic state, whose order, uneven filling of the orbitals or slight distortion can give a site a gradient or an asymmetry that the structure's symmetry forbids. Where it makes a site's atoms differ, the largest is given. An NQR line leaves out the hyperfine field of that order, which would split it.", "The remaining notes are on the crystal's structure and ground state.", "r²SCAN+U can choose the wrong magnetic order, or give one to a crystal that really has none."], "caution": "Some of these results are doubtful; see the notes after them.", "structure": {"cell": {"a": 5.241, "c": 5.524}, "sites": [["Ba", "1a", 0, 0, 0], ["Fe", "1d", "1/3", "2/3", 0.5], ["Ru", "1f", "2/3", "1/3", 0.5], ["O", "6l", 0.4208, 0.0145, 0.7011]], "relaxed_in": "r²SCAN+U (U = 2.5 eV on Fe)", "starting_structure": "a calculated one from the Alexandria database"}, "values": {"sites": {"Ba": {"Vzz_1e21_V_per_m2": 1.85, "asymmetry": 0.0, "isotope": "137Ba", "quadrupole_coupling_size_MHz": 10.6, "highest_NQR_line_MHz": 5.29}, "Fe": {"Vzz_1e21_V_per_m2": -1.13, "asymmetry": 0.0}, "Ru": {"Vzz_1e21_V_per_m2": -23.7, "asymmetry": 0.0, "isotope": "101Ru", "quadrupole_coupling_size_MHz": 264, "highest_NQR_line_MHz": 79.2}, "O": {"Vzz_1e21_V_per_m2": 7.44, "asymmetry": 0.52, "Vzz_axis": "at 26° to its shortest bond (to Ru)", "isotope": "17O", "quadrupole_coupling_size_MHz": 4.61, "highest_NQR_line_MHz": 1.32}}}, "ground_state": {"method": "r²SCAN+U", "program": "dft", "energy_above_hull_meV_per_atom": 96, "magnetic_order": "antiferromagnetic", "kind_of_order_is_decided_in_this_method": false}, "notes_on_the_results": {"notes": ["By Löwdin's projections, O's p orbital along the axis of Vzz holds 1.49 electrons, and the two across it 1.69 each on average. These counts move charge from anions to cations, so they compare only between sites with like neighbours, and to about 0.03 electron. In our tests such counts followed large changes of a gradient, but not always those of about 10%.", "At Ba, Fe and Ru, a coarser mesh of k-points may change the gradient by up to a quarter, or by 0.04 × 10²¹ V/m² where it is small.", "The remaining notes are on the crystal's structure and ground state.", "Another structure of this formula, one from Alexandria in space group P312 too, with much the same sites but 3% smaller in volume, lies 23 meV per atom below the crystal.", "The magnetic order is undecided, since the lowest states are too close to rank with confidence.", "The Ru ions lie on a symmetry axis and, by a rough count from the net moment, may have their d level partly filled, and no run started from a Jahn–Teller distortion that alternates from ion to ion. So r²SCAN+U could have missed a gap that needs such a distortion, or an order of the orbitals or charges.", "The electrons with a U may settle in several states, and this is the lowest that a search found in this cell.", "The crystal comes out as a metal with its U, which suits insulators: a U favours moments, and an order of charges or orbitals that would open a gap can be missed.", "The ground state leaves out spin–orbit coupling, which is strong on Ru, and can change or remove the moments, and with them the order and any gap."]}, "run_times": {"this_property": ["r²SCAN+U single point with electric field gradients, 2 runs (18 atoms, spin-polarised): 73 s (500 k-points) and 83 s (864 k-points) on 16 vCPUs (AMD EPYC).", "r²SCAN+U single point (18 atoms, 500 k-points, spin-polarised): 67 s on 16 vCPUs (AMD EPYC).", "Together these used 59 vCPU-minutes."]}}